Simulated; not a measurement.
{"film": "amorphous InGaZnO₄ of low density (4.75 g/cm³)", "defect": "one added H", "method": "Plane-wave PAW DFT in VASP 6.6.1, with the potentials In_d, Ga_d_GW, Zn, O and H, at 450 eV, in a periodic amorphous cell of about 72 metal atoms, made self-consistent at the one k-point (¼, ¼, ¼). Each run begins with a rough one in PBEsol, which in a charged cell gives a BRMIX warning, as it starts from neutral atoms. Every run is a single point at a structure that r²SCAN relaxed in our DFT code, in a cell that a learned potential had quenched. A defect's structure is a minimum from a search about one site. It needn't be the lowest there, nor its charge the stable one. The cell has one defect for about 100 O, and a uniform background cancels any charge. Its O are matched to the perfect film's by the least movement, which also names any vacant site, and a distance from the defect is from the nearest of that site and its H. r²SCAN and LAK are meta-GGAs, and HSE06 is a screened hybrid. A quadrupole coupling, as NMR sees it, is C_Q = eQV_zz/h, where V_zz is the largest principal value in size of the electric field gradient at the nucleus, with the atoms at rest and no spin. η is that tensor's asymmetry, from 0 to 1, and near 1 the sign of C_Q means little. Q is 2.85783 for ²H, −25.58 for ¹⁷O, 772 for ¹¹⁵In, 107 for ⁷¹Ga and 122 for ⁶⁷Zn, in mb (Pyykkö, Mol. Phys. 116, 1328, 2018), the last good to 8%. The cores are frozen, so their polarisation is left out. The atoms described are any H, any hydroxyl's O, the nearest metal to any H on metal and, where electrons are trapped, the nearby metal or pair of metals whose spheres gain most s electrons in r²SCAN. Beside an H, those must also match the metals that hold the electrons in our DFT code. If that leaves no O or no metal, the most changed one is added, which is that within 4 Å whose 1s level the defect moves most, up or down. In, Ga and Zn count as bonded to O within 2.65, 2.35 and 2.5 Å, and to H within 2.45, 2.2 and 2.25, and H to O within 1.3.", "film's_making": "The film is modelled by 8 cubic, periodic and stoichiometric cells of 168 atoms, with no surface and no hydrogen of their own. A learned potential cooled each from a melt, at 10 K/ps from 1,900 to 700 K, in a swollen box that it then released, which left it less dense, with wider voids. r²SCAN relaxed the cells to zero pressure, though a cube keeps a shear stress of about 1 GPa, and aged them: it put a vacancy (neutral, and +2) or a proton at each O, or a hydride beside each metal atom, relaxed, undid that and relaxed again, and kept any form that was over 0.04 eV lower with no O–O or metal–metal bond. A wider search can still find lower ones. A sputtered or ALD film isn't made so, and its structure may differ.", "known_errors": "Against PySCF's r²SCAN with all electrons in 11 small molecules, the gradients at In, Ga and Zn were on average 10 to 12% too small with the usual potentials, and 2 to 4% with semicore ones, which free the next s and p shells. With either they were about 4% too small at O, and 3% too large at H. In four cells of amorphous InGaZnO₄, semicore potentials raised In's by 10%, Ga's by 9% and Zn's by 4%. No value here is corrected for that. In five defects' cells with the usual potentials, a cutoff of 600 eV or four k-points moved an element's in r²SCAN by under 1% on average. No larger cell was tried, and no second code has repeated a film.", "lab_check": "Against seven measured couplings of Zn, Ga and O in crystalline oxides and hydroxides, r²SCAN's median miss was 20%, which misses our bar of 15%, LAK's 20% and HSE06's 18%. r²SCAN's were 20 to 26% too small at three Ga, 43% at the one Zn, and up to 17% too large at three O. With semicore potentials, which we tried afterwards, its median miss was 18%. We found none at In or H, or in a film.", "series": "Quadrupole couplings: added H atoms in amorphous InGaZnO₄ of low density (4.75 g/cm³)", "cell": {"name": "cell 7, site 130", "atoms_with_no_defect": "In24 Ga24 Zn24 O96", "side_Å": 13.74, "film's_density_g/cm³": 4.75}, "charge": "−1", "hydrogen_is": "a hydroxyl", "atoms_within_4_Å_of_the_defect_or_described_below,_by_their_numbers_in_this_cell,_xyz_in_Å": "H 168: 0.00 0.00 0.00; O 107: 0.70 -0.30 -0.65; O 96: -1.17 -0.06 1.07; Ga 26: 0.39 -2.13 -0.97; Zn 60: -0.54 -1.70 1.98; In 20: 2.60 0.70 -0.54; In 10: -2.80 -0.57 -0.57; O 165: -1.42 -2.35 -1.08; Ga 34: -1.54 1.39 2.09; O 130: 2.41 1.18 1.54; O 146: -2.10 0.32 -2.47; Ga 39: 1.51 0.43 2.94; O 108: 1.21 -3.07 0.48; O 85: 1.03 -1.31 2.95; O 87: 0.06 1.62 3.15; O 95: -1.46 3.03 1.16; O 140: 3.44 -1.26 -0.55; O 121: 1.41 -2.59 -2.42; O 79: 2.91 0.59 -2.61; O 102: -1.90 -2.96 1.85", "about_this_form": ["In r²SCAN this form's highest filled level lies over the conduction edge or within 0.3 eV of it, so in a larger cell the band may take its electrons.", "Its H is bonded as at charge +1, and metals nearby trap the two further electrons. Except in Ga-rich films with no In, such forms nearly always lie over their site's form at +1 in HSE06, even with the Fermi level at the conduction edge."], "nuclei": [{"nucleus": "²H of atom 168", "is": "a hydroxyl's H", "neighbours_(and_how_many_O_each_metal_has)": "nearest O at 1.002 and 1.59 Å; its O has Ga at 1.88 Å (4 O), In at 2.14 Å (5 O)", "C_Q_MHz": {"r²SCAN": 0.184, "LAK": 0.182, "HSE06": 0.184}, "η": {"r²SCAN": 0.13, "LAK": 0.14, "HSE06": 0.13}}, {"nucleus": "¹⁷O of atom 107", "is": "a hydroxyl's O", "neighbours_(and_how_many_O_each_metal_has)": "Ga at 1.88 Å (4 O), In at 2.14 Å (5 O); H at 1.002 Å", "from_the_defect_Å": 1.0, "in_the_perfect_film": "Ga at 1.88 Å (4 O), In at 2.07 Å (4 O), In at 2.11 Å (5 O)", "moved_from_there_Å": 0.09, "in_the_perfect_film_in_r²SCAN": {"C_Q_MHz": 5.33, "η": 0.3}, "C_Q_MHz": {"r²SCAN": 6.56, "LAK": 6.32, "HSE06": 6.72}, "η": {"r²SCAN": 0.31, "LAK": 0.4, "HSE06": 0.28}}, {"nucleus": "¹¹⁵In of atom 10", "is": "a metal with a share of the trapped electrons", "neighbours": "O at 2.21, 2.31 and 2.37 Å; nearest metal In at 3.52 Å", "from_the_defect_Å": 2.91, "in_the_perfect_film": "O at 1.99, 2.03, 2.07 and 2.14 Å; nearest metal Ga at 2.89 Å", "moved_from_there_Å": 1.51, "s_electrons_gained_in_r²SCAN": 0.31, "in_the_perfect_film_in_r²SCAN": {"C_Q_MHz": -351, "η": 0.61}, "C_Q_MHz": {"r²SCAN": 188, "LAK": -184, "HSE06": -195}, "η": {"r²SCAN": 0.99, "LAK": 0.99, "HSE06": 0.97}}], "other_atoms_within_4_Å": {"columns": "the atom (and its neighbours), its distance from the defect in Å, C_Q in MHz in the perfect film in r²SCAN, the same here in r²SCAN, LAK and HSE06, and η here in r²SCAN", "rows": ["O 96 (InGaZn) 1.59 6.25 3.73 3.46 3.91 0.80", "Ga 26 (4 O) 2.37 14.0 -13.1 -13.4 -14.0 0.44", "Zn 60 (3 O) 2.67 50.1 48.4 49.2 49.1 0.54", "In 20 (5 O) 2.74 273 295 289 311 0.18", "O 165 (In2Ga) 2.95 4.59 -4.30 -4.06 -4.53 0.99", "Ga 34 (4 O) 2.95 17.1 20.0 20.1 21.1 0.66", "O 130 (In2Ga) 3.09 4.91 4.97 4.55 5.22 0.65", "O 146 (In2Zn) 3.25 -5.12 5.05 4.49 5.29 0.44", "Ga 39 (4 O) 3.33 -17.0 -16.0 -16.0 -16.6 0.29", "O 108 (Ga2Zn) 3.34 4.98 4.95 4.66 5.11 0.40", "O 85 (InGaZn) 3.39 5.07 4.87 4.43 5.10 0.08", "O 87 (Ga3) 3.54 5.65 5.53 5.12 5.72 0.30", "O 95 (Ga2Zn) 3.56 5.81 5.83 5.43 6.00 0.82", "O 140 (In2Ga) 3.71 4.36 4.43 4.13 4.58 0.83", "O 121 (InGaZn) 3.81 5.14 5.19 4.84 5.38 0.35", "O 79 (In2Zn) 3.95 4.69 4.58 4.06 4.86 0.88", "O 102 (GaZn2) 3.97 5.59 5.32 4.95 5.53 0.37"]}, "run_times": ["r²SCAN ground state, with core levels and field gradients, in VASP, 2 runs (168 to 169 atoms): 931 to 1,044 s each on 16 vCPUs (AMD EPYC).", "LAK ground state, with core levels and field gradients, in VASP (169 atoms): 1,124 s on 16 vCPUs (AMD EPYC).", "HSE06 ground state, with core levels and field gradients, in VASP (169 atoms): 3,260 s on 16 vCPUs (Intel Xeon)."]}